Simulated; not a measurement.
{"formula": "Sr4GdBiO8", "space_group": "P2/m", "property": "electric field gradients and quadrupole couplings", "method": {"name": "r²SCAN", "program": "dft", "known_error": "In our tests on 74 crystals, none a known magnet or with a U, 83 quadrupole couplings lay typically 10% from the measured ones, but small ones can be far off, and in four salts with nearly degenerate d orbitals Fe's Mössbauer splittings were mostly 1.6 to 3 times too large."}, "notes": ["The gradients are for atoms at rest. Vzz is the tensor's principal value of largest size. A coupling is the size of eQVzz/h, for the isotope's tabulated quadrupole moment Q (Stone, IAEA, INDC(NDS)-0833, 2021, and for Bi arXiv:2503.19488). A site's number counts its element's sites in the structure's order. The gradients are calculated with harder PAW data than usual, which can change the gradients at elements other than Bi by about a tenth.", "Spin–orbit coupling is left out, which can move the gradients at and beside Gd and Bi. In our tests it moved some heavy elements' by next to nothing, and Bi's in Bi₂Se₃ by over half.", "The gradient at Gd is less sure than the known error says: in our tests on three metals, Gd's was 0.4 to 1.6 times the measured one.", "The gradients are those of the magnetic state, whose order, uneven filling of the orbitals or slight distortion can give a site a gradient or an asymmetry that the structure's symmetry forbids. Where it makes a site's atoms differ, the largest is given. An NQR line leaves out the hyperfine field of that order, which would split it.", "The remaining notes are on the crystal's structure and ground state.", "r²SCAN can choose the wrong magnetic order, or give one to a crystal that really has none."], "caution": "Some of these results are doubtful; see the notes after them.", "values": {"sites": {"Sr1": {"Vzz_1e21_V_per_m2": 6.72, "asymmetry": 0.87, "isotope": "87Sr", "quadrupole_coupling_size_MHz": 49.6, "highest_NQR_line_MHz": 7.73}, "Sr2": {"Vzz_1e21_V_per_m2": -7.81, "asymmetry": 0.11, "isotope": "87Sr", "quadrupole_coupling_size_MHz": 57.6, "highest_NQR_line_MHz": 9.59}, "Gd": {"Vzz_1e21_V_per_m2": 11.6, "asymmetry": 0.15, "isotope": "155Gd", "quadrupole_coupling_size_MHz": 355, "highest_NQR_line_MHz": 178}, "Bi": {"Vzz_1e21_V_per_m2": -50.4, "asymmetry": 0.62, "Vzz_axis": "towards a neighbouring O", "isotope": "209Bi", "quadrupole_coupling_size_MHz": 514, "highest_NQR_line_MHz": 83.0}, "O1": {"Vzz_1e21_V_per_m2": 1.76, "asymmetry": 0.94, "isotope": "17O", "quadrupole_coupling_size_MHz": 1.09, "highest_NQR_line_MHz": 0.291}, "O2": {"Vzz_1e21_V_per_m2": 9.4, "asymmetry": 0.83, "isotope": "17O", "quadrupole_coupling_size_MHz": 5.82, "highest_NQR_line_MHz": 1.58}, "O3": {"Vzz_1e21_V_per_m2": 0.96, "asymmetry": 0.07, "isotope": "17O", "quadrupole_coupling_size_MHz": 0.592, "highest_NQR_line_MHz": 0.178}, "O4": {"Vzz_1e21_V_per_m2": 14.1, "asymmetry": 0.08, "isotope": "17O", "quadrupole_coupling_size_MHz": 8.7, "highest_NQR_line_MHz": 2.61}}}, "structure": {"cell": {"a": 6.194, "b": 3.524, "c": 10.252, "beta": 90.36}, "sites": [["Sr", "2m", 0.0643, 0, 0.311], ["Sr", "2m", 0.4242, 0, 0.8271], ["Gd", "1b", 0, 0.5, 0], ["Bi", "1h", 0.5, 0.5, 0.5], ["O", "2m", 0.2322, 0, 0.055], ["O", "2m", 0.2868, 0, 0.5443], ["O", "2n", 0.1437, 0.5, 0.795], ["O", "2n", 0.3696, 0.5, 0.3167]], "relaxed_in": "r²SCAN", "starting_structure": "a calculated one, made by putting other elements into a structure from the Materials Project or the Crystallography Open Database and relaxing it with the learned potential PET-OMat"}, "ground_state": {"method": "r²SCAN", "program": "dft", "energy_above_hull_meV_per_atom": 47, "magnetic_order": "antiferromagnetic"}, "notes_on_the_results": {"notes": ["By Löwdin's projections, Bi's p orbital along the axis of Vzz holds 0.56 electrons, and the two across it 0.55 each on average. These counts move charge from anions to cations, so they compare only between sites with like neighbours, and to about 0.03 electron. In our tests an imbalance of under 0.2 electron followed the gradient poorly.", "Where the asymmetry is near 1, Vzz's sign and axis say little.", "The remaining notes are on the crystal's structure and ground state.", "In r²SCAN, a gap as narrow as this crystal's is often half the real one, or less."]}, "run_times": {"this_property": ["r²SCAN single point with electric field gradients (28 atoms, 96 k-points, spin-polarised, 800 eV cutoff): 2.9 min on 16 vCPUs (Intel Xeon).", "r²SCAN single point (28 atoms, 96 k-points, spin-polarised): 82 s on 16 vCPUs (Intel Xeon).", "Together these used 69 vCPU-minutes."]}}